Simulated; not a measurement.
{"material": "amorphous Zr₈₄Ti₁₁Hf₅ oxide", "family": "amorphous high-κ oxides", "design": {"base": "Zr", "second": "Hf", "second_percent": 5, "third": "Ti", "third_percent": 11, "fourth": null, "fourth_percent": 0, "nitrogen": 0}, "nominal_atomic_percent": {"Hf": 1.67, "O": 66.67, "Ti": 3.67, "Zr": 28.0}, "method": "One cell of this glass, which learned potentials quenched from the melt and DFT then relaxed. One cell's values scatter about the glass's. Springs kept the hot anions from pairing. So fast a quench leaves more disorder than a real glass has, and the composition may really crystallise or unmix. VASP then calculated the cells in r²SCAN+rVV10 at one k-point, without spin. A cell counts as relaxed if no force is over 0.15 eV/Å. A learned potential proposes how the ions follow a strain or a field, and directions in which it slides are pinned. That can leave one cell's modulus a fifth too high. The moduli are Voigt's averages, an upper bound. Neighbours are counted within 1.32 times the cation's usual distance to its three nearest anions, and their means are over the cations. The mean bond length averages each kind of bond's median. The formation energy is from the elements' crystals and molecules, whose runs had their own cutoff and k-meshes, with no correction. The electrons' responses are plain r²SCAN's. The spectrum is of independent electrons on a finer mesh, with the empty bands raised by HSE06's shift. Tauc's line is fitted where α is 30,000 to 200,000 per cm, and no gap is given where it ends well below the cells' lowest transitions. The index is at 633 nm, from ε∞ in a finite field, with that spectrum's dispersion.", "check_against_measurements": {"summary": "Against measurements on dense films and bulk glasses of oxides and oxynitrides, this method's mean error, and its root-mean-square error in a change, were: density 1% low and 5% (45 cases); Young's modulus 18% low and 21% (29 cases); index 1% high and 3% (34 cases); dielectric constant κ 3% low and 37% (76 cases); Tauc gap 13% low and 23% (31 cases, and 1 with no value). Over amorphous materials of all sorts, they were 1% high and 2% for 50 bond lengths, and 1% high and 13% for 53 coordination numbers. No formation energy or thermal conductivity was compared.", "properties": {"density": {"bar": "met", "least_change_taken_as_resolved": "12%"}, "Young's modulus": {"bar": "missed, with an error in a change of 21% (23% among films), against a bar of 11% and 64% for predicting no change", "least_change_taken_as_resolved": "26%"}, "refractive index": {"bar": "missed, with an error in a change of 4.1% among films, against a bar of 3.5% and 19% for predicting no change", "least_change_taken_as_resolved": "7%"}, "dielectric constant κ": {"bar": "missed, with an error in a change of 37% (45% among films), against a bar of 15% and 90% for predicting no change", "least_change_taken_as_resolved": "57%"}, "Tauc gap": {"bar": "missed, with an error in a change of 23%, against a bar of 9% and 39% for predicting no change", "least_change_taken_as_resolved": "26%"}, "mean bond length": {"bar": "missed, with an error in a change of 2.7% among films, against a bar of 2% and 22% for predicting no change", "least_change_taken_as_resolved": "4%"}, "mean coordination number": {"bar": "missed, with an error in a change of 13% (15% among films), against a bar of 10% and 69% for predicting no change", "least_change_taken_as_resolved": "17%"}}}, "known_limit": "In the comparison with measurements, five of nine films with much La or Zr had a calculated κ of 1.6 to 1.8 times the measured one, though two of LaLuO₃ had a third too little. So a rise in κ that comes from adding either may not be real.", "atoms_in_the_cell": {"Hf": 2, "O": 66, "Ti": 3, "Zr": 28}, "density_g_per_cm3": 5.79, "youngs_modulus_gpa": 157.548, "mean_coordination": 6.606, "mean_bond_length_angstrom": 2.126, "formation_energy_ev_per_atom": -3.655, "bulk_modulus_gpa": 153.135, "shear_modulus_gpa": 59.294, "failures": [], "structure_from_the_learned_potential": {"cubic_cell_side_angstrom": 10.567, "positions_angstrom": {"Hf": [[2.122, 8.719, 0.682], [0.313, 4.252, 5.267]], "O": [[0.006, 2.224, 10.246], [0.322, 1.725, 2.637], [1.028, 2.387, 5.948], [1.094, 8.161, 2.597], [9.981, 6.877, 8.548], [9.01, 3.203, 1.66], [8.963, 1.685, 7.506], [1.984, 4.707, 0.431], [1.285, 0.02, 0.92], [5.621, 2.933, 9.563], [9.234, 1.026, 4.934], [3.04, 9.671, 2.637], [9.425, 3.965, 6.687], [0.923, 7.087, 0.48], [3.66, 4.68, 2.431], [4.492, 1.338, 0.873], [5.662, 3.343, 1.654], [6.558, 1.398, 6.739], [1.521, 0.227, 4.385], [2.501, 6.72, 4.194], [10.255, 8.659, 4.646], [2.309, 4.455, 5.838], [4.737, 5.26, 0.087], [5.973, 7.462, 1.215], [10.016, 4.901, 10.164], [5.461, 7.061, 3.763], [6.758, 4.721, 3.531], [3.503, 8.449, 5.834], [0.931, 1.158, 8.087], [7.607, 8.481, 9.089], [7.069, 1.913, 3.886], [1.386, 4.156, 3.38], [3.51, 7.292, 1.594], [6.54, 0.194, 9.579], [7.49, 1.293, 1.257], [2.269, 2.386, 1.38], [8.709, 7.821, 0.827], [9.197, 3.602, 4.205], [3.959, 4.468, 7.814], [7.932, 7.132, 6.46], [1.415, 9.389, 9.319], [1.998, 6.78, 7.388], [5.461, 6.48, 6.673], [10.551, 6.163, 5.502], [3.199, 2.192, 9.307], [7.927, 3.889, 9.108], [3.684, 1.76, 3.33], [6.572, 6.234, 9.04], [9.327, 9.662, 7.03], [6.137, 9.923, 1.804], [4.63, 4.875, 4.89], [1.188, 9.185, 6.541], [9.226, 10.511, 9.795], [10.354, 5.854, 2.384], [6.435, 9.48, 6.8], [7.481, 5.183, 0.988], [8.242, 6.805, 3.697], [3.883, 2.148, 5.96], [6.818, 4.22, 6.338], [2.838, 7.296, 9.605], [8.952, 9.943, 2.284], [4.003, 9.375, 10.516], [3.813, 0.009, 7.708], [4.82, 8.163, 8.344], [1.142, 4.146, 8.281], [5.213, 10.265, 4.139]], "Ti": [[0.445, 0.398, 9.738], [6.538, 7.846, 7.639], [2.052, 0.869, 2.567]], "Zr": [[5.903, 4.464, 8.142], [8.496, 6.414, 9.963], [2.782, 8.688, 7.883], [6.684, 6.011, 5.108], [4.961, 0.358, 6.032], [1.9, 6.06, 2.298], [8.624, 4.943, 2.766], [9.867, 3.331, 8.566], [7.829, 0.029, 7.932], [7.765, 9.7, 0.498], [3.47, 6.21, 5.995], [9.627, 8.012, 2.818], [8.023, 2.611, 5.798], [1.209, 5.991, 9.332], [8.925, 1.384, 2.921], [1.842, 8.771, 4.502], [0.211, 0.485, 6.15], [4.873, 8.652, 2.682], [2.569, 2.842, 7.437], [5.618, 1.218, 2.621], [3.32, 3.566, 4.237], [7.222, 3.129, 0.348], [5.498, 5.541, 2.124], [3.831, 3.358, 0.4], [4.562, 0.551, 9.64], [4.779, 7.236, 10.16], [0.532, 3.393, 1.237], [9.967, 7.686, 6.598]]}}, "structure_relaxed_by_dft": {"cubic_cell_side_angstrom": 10.564, "positions_angstrom": {"Hf": [[2.12, 8.716, 0.684], [0.318, 4.246, 5.255]], "O": [[0.002, 2.222, 10.233], [0.322, 1.719, 2.636], [1.024, 2.388, 5.936], [1.1, 8.165, 2.594], [9.987, 6.874, 8.546], [8.998, 3.204, 1.661], [8.969, 1.676, 7.51], [1.982, 4.71, 0.431], [1.282, 0.029, 0.912], [5.601, 2.932, 9.571], [9.235, 1.032, 4.933], [3.037, 9.681, 2.612], [9.43, 3.953, 6.679], [0.92, 7.082, 0.488], [3.663, 4.676, 2.428], [4.474, 1.337, 0.875], [5.664, 3.341, 1.65], [6.553, 1.395, 6.744], [1.527, 0.224, 4.387], [2.506, 6.723, 4.193], [10.259, 8.66, 4.652], [2.306, 4.455, 5.832], [4.734, 5.267, 0.076], [5.974, 7.471, 1.22], [10.013, 4.888, 10.16], [5.446, 7.048, 3.768], [6.753, 4.721, 3.522], [3.517, 8.457, 5.833], [0.948, 1.151, 8.08], [7.594, 8.494, 9.092], [7.058, 1.907, 3.892], [1.391, 4.152, 3.375], [3.517, 7.296, 1.593], [6.553, 0.224, 9.586], [7.491, 1.292, 1.263], [2.261, 2.385, 1.371], [8.701, 7.813, 0.836], [9.191, 3.597, 4.193], [3.958, 4.45, 7.807], [7.927, 7.13, 6.462], [1.404, 9.376, 9.321], [2.025, 6.772, 7.392], [5.464, 6.471, 6.685], [10.555, 6.16, 5.502], [3.185, 2.191, 9.31], [7.913, 3.879, 9.094], [3.679, 1.761, 3.324], [6.582, 6.236, 9.037], [9.318, 9.655, 7.019], [6.125, 9.923, 1.798], [4.637, 4.863, 4.902], [1.196, 9.179, 6.547], [9.232, 10.496, 9.789], [10.352, 5.845, 2.393], [6.426, 9.476, 6.799], [7.476, 5.182, 0.976], [8.241, 6.8, 3.709], [3.886, 2.142, 5.954], [6.828, 4.224, 6.339], [2.835, 7.296, 9.61], [8.958, 9.941, 2.292], [3.99, 9.383, 10.484], [3.809, 0.01, 7.707], [4.824, 8.162, 8.34], [1.147, 4.142, 8.274], [5.201, 10.253, 4.129]], "Ti": [[0.45, 0.396, 9.729], [6.54, 7.839, 7.64], [2.053, 0.871, 2.556]], "Zr": [[5.901, 4.462, 8.138], [8.498, 6.413, 9.968], [2.789, 8.693, 7.899], [6.68, 6.008, 5.102], [4.958, 0.343, 6.026], [1.899, 6.06, 2.298], [8.612, 4.946, 2.76], [9.857, 3.335, 8.559], [7.823, 0.026, 7.937], [7.763, 9.698, 0.506], [3.474, 6.217, 5.988], [9.629, 8.01, 2.82], [8.014, 2.602, 5.799], [1.214, 5.987, 9.324], [8.92, 1.387, 2.927], [1.846, 8.771, 4.507], [0.205, 0.476, 6.15], [4.869, 8.651, 2.692], [2.56, 2.831, 7.432], [5.608, 1.222, 2.613], [3.322, 3.562, 4.243], [7.219, 3.119, 0.343], [5.491, 5.539, 2.113], [3.818, 3.367, 0.404], [4.566, 0.581, 9.629], [4.779, 7.244, 10.157], [0.522, 3.393, 1.232], [9.955, 7.681, 6.596]]}}, "run_times": ["melt and quench on the learned potential PET-MAD-S 1.6 (with VASP's single points, to correct its pressure), 6 runs (99 to 102 atoms): 6,839 to 10,862 s each on 4 vCPUs (AMD EPYC).", "r²SCAN+rVV10 relaxation in VASP, 6 runs (99 to 102 atoms): 429 to 1,232 s each on 16 vCPUs (AMD EPYC).", "r²SCAN response to a field in VASP, 4 runs (99 to 102 atoms): 1,987 to 3,108 s each on 16 vCPUs (AMD EPYC, Intel Xeon).", "r²SCAN+rVV10 force constants in VASP, 4 runs (99 to 102 atoms): 412 to 1,106 s each on 16 vCPUs (AMD EPYC).", "r²SCAN+rVV10 elastic constants in VASP, 6 runs (99 to 102 atoms): 985 to 1,705 s each on 16 vCPUs (AMD EPYC).", "HSE06 levels in VASP, 4 runs (99 to 102 atoms): 305 to 394 s each on 16 vCPUs (AMD EPYC).", "r²SCAN optical spectrum in VASP, 4 runs (99 to 102 atoms): 831 to 2,528 s each on 16 vCPUs (AMD EPYC, Intel Xeon)."]}